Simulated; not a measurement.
{"series": "Substitutional Ti at the Frank partial of interstitial type in diamond-cubic elements", "what_changes": "the host", "about": "These values are gathered from the members' own records, and the series may have further members that aren't given here. A pair of members is compared in the methods that have both. The methods disagree on it if two put it in opposite orders, each by more than any stated margin, and it's otherwise too close to tell if one is within that margin. Signs are counted likewise. A percentage is null where the mean size is within the margin. Agreement between methods doesn't show that they're right.", "quantities": [{"quantity": "the binding energy at the best place found, with the Fermi level at mid-gap unless a note says otherwise, in eV (positive for attraction)", "methods_and_checks": ["Plane-wave PAW DFT, on periodic arrays of dislocations 1 to 4 nm apart. r²SCAN relaxed the structures, and the other methods are single points. This kind of calculation missed its small check against measurements. In Si, r²SCAN binds neutral O 44% and neutral B 90% more strongly than measured, and neutral Au 53% more weakly, though measurements average over sites. A weaker check of sites, mostly against images of nitride alloys, passed with 9 of 10: in eight cases in GaN, AlN and diamond (four from one experiment) r²SCAN puts the solute on the observed side of the core, as its size alone would, and in GaN it picks the dislocation that gathers more Al, but not the one that gathers more Mg. Binding energies in other hosts, and the charge levels, are unchecked."], "members": [{"member": "diamond", "r²SCAN": 7.26, "HSE06": 7.17, "dielectric-dependent r²SCAN hybrid": 7.29}, {"member": "Si", "r²SCAN": 1.85, "HSE06": 1.84, "dielectric-dependent r²SCAN hybrid": 1.83}], "agreement": {"margin": 0.03, "all methods": {"on_each_member's_sign": {"agree": 2, "disagree": 0}, "on_each_pair's_order": {"agree": 1, "disagree": 0}}, "HSE06 against r²SCAN": {"on_each_member's_sign": {"agree": 2, "disagree": 0}, "on_each_pair's_order": {"agree": 1, "disagree": 0}, "mean_difference": -0.05, "mean_absolute_difference_as_percent_of_the_mean_size": 1.1, "mean_absolute_difference_in_changes_between_members_as_percent_of_their_mean_size": 1.5}, "dielectric-dependent r²SCAN hybrid against r²SCAN": {"on_each_member's_sign": {"agree": 2, "disagree": 0}, "on_each_pair's_order": {"agree": 1, "disagree": 0}, "mean_difference": 0.005, "mean_absolute_difference_as_percent_of_the_mean_size": 0.5, "mean_absolute_difference_in_changes_between_members_as_percent_of_their_mean_size": 0.9}}}]}